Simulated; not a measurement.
{"formula": "Ca3Cr3N5", "space_group": "P-1", "property": "relaxed structure and formation energy", "method": {"name": "r²SCAN", "program": "dft", "known_error": "On magnetic metals in our tests, it missed measured formation enthalpies by 0.08 eV per atom and volumes by 2% on average. Its competing phases and elements may have used any of our builds. Put on one zero, their energies agreed within 0.13 meV per atom in nine of ten, but about one magnetic run in fifty ended in another state."}, "notes": ["A learned potential took the relaxation's first steps, and DFT finished it. No distortion of lower symmetry was looked for, except any that an order of spins or orbitals brings, so the crystal may be unstable against one.", "The hull is built from a list of measured and predicted phases of these elements, in the same method. Most of those were relaxed by a learned potential and then loosely by DFT, which in a few left the potential's cell as it was.", "In our tests the cohesive energies of 22 transition metals missed by 0.4 eV per atom on average, and a compound carries its elements' errors in proportion.", "The states at the Fermi level are averaged over about 0.1 eV.", "A label such as Ca1 counts that element's sites, in the structure's order.", "The formation energy is relative to fcc Ca, antiferromagnetic bcc Cr and N₂ molecules.", "Our list of phases has no other structure of this formula, so none was compared.", "r²SCAN can give a metal moments that are too large, or that the real one lacks, and can choose the wrong order.", "r²SCAN puts the magnetic metals Cr, Fe and Co too low in energy beside many of their compounds, so this crystal's energy above the hull may be too high."], "caution": "Some of these results are doubtful; see the notes after them.", "structure": {"cell": {"a": 5.682, "b": 6.9, "c": 8.255, "alpha": 107.7, "beta": 104.54, "gamma": 96.08}, "sites": [["Ca", "2i", 0.1549, 0.1654, 0.2025], ["Ca", "2i", 0.1659, 0.3645, 0.8818], ["Ca", "2i", 0.3153, 0.924, 0.6081], ["Cr", "2i", 0.2063, 0.4594, 0.5674], ["Cr", "2i", 0.3748, 0.6215, 0.2947], ["Cr", "2i", 0.4011, 0.8191, 0.9693], ["N", "2i", 0.1034, 0.5665, 0.3765], ["N", "2i", 0.26, 0.032, 0.9031], ["N", "2i", 0.2595, 0.7252, 0.1085], ["N", "2i", 0.3397, 0.2117, 0.511], ["N", "2i", 0.4632, 0.6073, 0.7939]], "relaxed_in": "r²SCAN", "before_relaxation": {"source": "a calculated one from the Materials Project", "space_group": "P-1", "cell": {"a": 5.614, "b": 6.862, "c": 8.338, "alpha": 108.2, "beta": 104.47, "gamma": 94.97}, "sites": [["Ca", "2i", 0.1523, 0.1679, 0.2025], ["Ca", "2i", 0.1631, 0.3708, 0.8832], ["Ca", "2i", 0.3207, 0.9244, 0.6156], ["Cr", "2i", 0.1975, 0.4538, 0.5687], ["Cr", "2i", 0.3872, 0.6195, 0.2992], ["Cr", "2i", 0.4071, 0.8249, 0.9678], ["N", "2i", 0.1139, 0.5661, 0.38], ["N", "2i", 0.2535, 0.0378, 0.9089], ["N", "2i", 0.2991, 0.7251, 0.1226], ["N", "2i", 0.3355, 0.2124, 0.5083], ["N", "2i", 0.4524, 0.6111, 0.7835]]}}, "values": {"formation_energy_eV_per_atom": -0.913, "energy_above_hull_meV_per_atom": 110, "cohesive_energy_eV_per_atom": 4.61, "band_gap_eV": 0.0, "states_at_fermi_level_per_eV_per_atom": 0.23, "unenhanced_sommerfeld_coefficient_mJ_per_K2_per_mol_of_atoms": 0.53, "density_g_per_cm3": 3.93, "volume_Å3_per_atom": 13.3, "magnetic_order": "antiferromagnetic", "kind_of_order_is_decided_in_this_method": true, "net_moment_μB_per_formula_unit": 0.0, "dimensions_of_bonding": 3, "is_polar": false, "nearest_neighbours_Å": {"Cr–N": 1.79, "Ca–N": 2.36}, "neighbours": {"Ca1": "6 N at 2.40 to 3.06 Å and 2 Cr at 3.00 and 3.05 Å [1 more N at 3.35 Å]", "Ca2": "6 N at 2.46 to 2.90 Å [2 more N at 3.35 to 3.37 Å]", "Ca3": "6 N (4 at 2.36 to 2.56 and 2 at 3.10 to 3.11 Å) and 5 Cr at 2.91 to 3.27 Å [1 more N at 3.54 Å]", "Cr1": "4 N (1 at 1.92, 2 at 1.93 and 1 at 1.95 Å) and 2 Cr at 2.53 and 2.56 Å [CrN₄ tetrahedron, angles 96 to 125°]", "Cr2": "4 N at 1.88 to 1.95 Å and 1 Cr at 2.56 Å [CrN₄ tetrahedron, angles 96 to 118°]", "Cr3": "4 N at 1.79 to 1.94 Å and 1 Cr at 2.47 Å [CrN₄ tetrahedron, angles 99 to 118°]", "N1 and N5": "3 Cr at 1.85 to 1.95 Å and 3 Ca at 2.50 to 2.90 Å", "N2": "2 Cr at 1.90 and 1.94 Å (80° apart) and 4 Ca at 2.40 to 2.60 Å", "N3": "2 Cr at 1.79 and 1.89 Å (134° apart) and 4 Ca (2 at 2.46 to 2.52 and 2 at 3.06 to 3.11 Å)", "N4": "2 Cr at 1.92 Å (84° apart) and 3 Ca (1 at 2.36, 1 at 2.40 and 1 at 2.55 Å)"}, "shortest_distances_of_other_pairs_Å": {"Ca–Ca": 3.24}, "lowest_mixture_of_other_formulas": [{"formula": "Ca2CrN3", "space_group": "P-1", "share_of_atoms": 0.818, "formation_energy_eV_per_atom": -1.155}, {"formula": "CrN", "space_group": "Fm-3m", "share_of_atoms": 0.091, "formation_energy_eV_per_atom": -0.862, "structure_is_from": "the Materials Project"}, {"formula": "Cr", "share_of_atoms": 0.091}], "energy_above_that_mixture_meV_per_atom": 110}, "notes_on_the_results": {"notes": ["Through its 6 N, Ca1 shares a face with 1 Ca, edges with 3 Ca and 4 Cr, and corners with 7 Ca (Ca–N–Ca 93 to 173°) and 6 Cr. Through its 6 N, Ca2 shares edges with 4 Ca and 5 Cr, and corners with 9 Ca (Ca–N–Ca 92 to 162°) and 5 Cr. Through its 6 N, Ca3 shares a face with 1 Ca, edges with 1 Ca and 5 Cr, and corners with 10 Ca (Ca–N–Ca 92 to 173°) and 4 Cr. Through its 4 N, Cr1 shares edges with 3 Ca and 2 Cr, and corners with 7 Ca and 3 Cr (Cr–N–Cr 109 to 169°). Through its 4 N, Cr2 shares edges with 5 Ca and 1 Cr, and corners with 4 Ca and 4 Cr (Cr–N–Cr 109 to 169°). Through its 4 N, Cr3 shares edges with 6 Ca and 1 Cr, and corners with 4 Ca and 3 Cr (Cr–N–Cr 121 to 155°).", "Without a U, r²SCAN may turn an insulating nitride with moments into a metal: in our tests HSE06 opened a gap of over 0.3 eV in 12 of 40 such metals."]}, "run_times": {"relaxation_and_ground_state": ["The learned potential PET-OMat, first guess at the structure, which DFT may not use (22 atoms): 11 s on 4 vCPUs (AMD EPYC).", "r²SCAN single point, 72 runs: from 12 s (22 atoms, 36 k-points, spin-polarised) to 1.9 min (22 atoms, 330 k-points, spin-polarised) on 16 vCPUs (AMD EPYC), summing to 57 min.", "r²SCAN relaxation, 8 runs (spin-polarised): from 78 s (22 atoms, 175 k-points, 3 steps) to 2.8 min (22 atoms, 140 k-points, 27 steps) on 16 vCPUs (AMD EPYC), summing to 14 min.", "r²SCAN single point with band energies (22 atoms, 330 k-points, bands at 450 k-points, spin-polarised): 3.3 min on 16 vCPUs (AMD EPYC).", "Together these used 20 vCPU-hours."]}}